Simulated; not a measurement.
{"formula": "CdS", "space_group": "P6_3mc", "property": "a dopant's or impurity's charge states, levels and formation energy", "of": {"defect": "Be on Cd's site"}, "series": ["Guests on Cd's site in CdS (P6_3mc)", "Be on Cd's site in different crystals"], "results": {"r²SCAN+rVV10": {"method": {"name": "r²SCAN+rVV10 supercell at one k-point, searched from several starting structures in PBEsol, corrected for its size, and set against HSE06's band edges, with the energies of the states that are stable or nearly so from a larger supercell of 96 atoms", "program": "VASP 6.6.1 for the supercells and the alignment of the band edges, and our DFT code for the host's permittivities, gap in HSE06 and competing phases, with our own scripts for the search, the relaxations and the size correction", "known_error": "As it's run here, against 16 measured levels of s and p elements on a site (12 in Si or Ge), this method was 0.09 eV off on average, or 7% of the gap (34% at worst), where guessing mid-gap is 31% off. That passed our mark. It gave no value for 2 more. The tests of the method as it's run here weren't blind: the calculation, and our rules for which values count, were refined after results on those cases had been seen, though nothing was fitted to them. Formation energies were checked only for 8 interstitial 3d metals in Si, and were 0.43 eV (16%) from measured ones on average, and mostly too low.", "formation_energies": "They are VASP's, all raised by 0.10 eV, which is our DFT code's difference from it on single points at a charge of 0, each with its own elements. That is because VASP's PAW files here are lighter."}, "values": {"host_band_gap_in_HSE06_eV": 2.23, "stable_charges": [0], "transition_levels": [], "formation_energy_with_fermi_level_at_valence_band_top_eV": {"+2": 0.91, "0": 0.5}, "formation_energy_with_fermi_level_in_mid_gap_eV": 0.5, "growth_for_these_energies": {"favours_the_defect": "most", "chemical_potentials_from_elements_at_0_K_eV": {"Be": -0.9, "Cd": 0.0}, "in_equilibrium_with": ["solid BeS from the Materials Project"]}}, "bader_charges": {"method": "Bader's partition of r²SCAN+rVV10's density in our DFT code, on VASP's structures and spins, in units of e. They are usually much smaller than formal charges.", "by_the_cell's_charge": {"0": {"guest": 1.68, "atom_that_it_replaces": 0.94, "nearest_neighbours": [{"element": "S", "count": 4, "mean_charge": -1.12, "in_the_perfect_crystal": -0.94}]}}}, "second_code": {"method": "Our DFT code repeated the stable states in r²SCAN+rVV10 as single points on VASP's structures and spins, with its own PAW files and its own energies of the elements. It then searched each for a lower electronic state, with the spin free and the atoms held. The structures, the band edges, any change in a larger supercell and any hydrogen-like estimate are taken from the first calculation, so those aren't checked.", "formation_energy_from_the_elements_in_mid_gap": {"VASP_eV": -0.5, "dft_eV": -0.4, "difference_as_percent": 20.2}, "search_by_charge": {"0": "It found no state more than 0.05 eV lower."}}}, "HSE06": {"method": {"name": "HSE06 supercell at one k-point, with the atoms relaxed from where r²SCAN+rVV10 left them after a search in PBEsol, and corrected for its size, with r²SCAN+rVV10's changes of energy in a larger supercell of 96 atoms", "program": "Our DFT code, after the semilocal runs in VASP 6.6.1, with our own scripts for the search, the relaxations and the size correction", "known_error": "As it's run here, against 18 measured levels of s and p elements on a site (13 in Si or Ge), this method was 0.08 eV off on average, or 9% of the gap (36% at worst), and mostly too high, where guessing mid-gap is 32% off. That passed our mark. The tests of the method as it's run here weren't blind: the calculation, and our rules for which values count, were refined after results on those cases had been seen, though nothing was fitted to them."}, "values": {"host_band_gap_eV": 2.23, "stable_charges": [0], "transition_levels": []}}, "DD-RSH-CAM": {"method": {"name": "DD-RSH-CAM supercell at one k-point, with the atoms relaxed from where r²SCAN+rVV10 left them after a search in PBEsol, and corrected for its size, with r²SCAN+rVV10's changes of energy in a larger supercell of 96 atoms", "program": "Our DFT code, after the semilocal runs in VASP 6.6.1, with our own scripts for the search, the relaxations and the size correction", "known_error": "As it's run here, against 16 measured levels of s and p elements on a site (13 in Si or Ge), this method was 0.10 eV off on average, or 10% of the gap (42% at worst), and mostly too high, where guessing mid-gap is 31% off. That passed our mark. It gave no value for 2 more. The tests of the method as it's run here weren't blind: the calculation, and our rules for which values count, were refined after results on those cases had been seen, though nothing was fitted to them."}, "values": {"host_band_gap_eV": 2.81, "stable_charges": [2, 0], "further_charges_may_be_stable": true, "transition_levels": [{"charges": "+2/0", "above_valence_band_eV": 0.31, "below_conduction_band_eV": 2.5}]}}}, "agreement": "The functionals r²SCAN+rVV10, HSE06 and DD-RSH-CAM disagree on whether this defect can turn positive (a donor level): in r²SCAN+rVV10 and HSE06 it is stable at a charge of 0; in DD-RSH-CAM at +2 and 0. A level counts here however deep it is, and needn't dope the crystal. Further charges may be stable in DD-RSH-CAM. No level has a value in two of them. These results aren't independent: the hybrids start from r²SCAN+rVV10's structures and spins, or from each other's, and try no other charge, and r²SCAN+rVV10 takes HSE06's band edges.", "formation_energy_from_the_elements_in_mid_gap": {"about": "The guest comes from its element at 0 K, and any atom that it replaces returns to its own, so no compound limits their chemical potentials. The Fermi level is in the middle of HSE06's gap, and each method has its own lowest charge there. The elements have r²SCAN's structures and magnetic orders in each method, but for weak moments and moves worth under 0.05 eV, and any change that r²SCAN found in a larger supercell is added in each. Unless it's noted otherwise, the r²SCAN and rev-vdW-DF2 values are VASP's, shifted by our DFT code's difference from it on single points in r²SCAN. The HSE06 value comes from the same code and supercells as its levels, with no dispersion forces. The rev-vdW-DF2 value comes from single points in VASP on r²SCAN's structures and spins, at each charge within 0.5 eV of the lowest in r²SCAN. HSE06's and rev-vdW-DF2's formation energies haven't been checked against measurements.", "r²SCAN+rVV10": {"program": "VASP, shifted towards our DFT code", "charge": 0, "energy_eV": -0.4}, "HSE06": {"program": "our DFT code", "charge": 0, "energy_eV": -0.41, "by_charge_with_fermi_level_at_valence_band_top_eV": {"0": -0.41}}, "rev-vdW-DF2": {"program": "VASP, shifted towards our DFT code", "charge": 0, "energy_eV": -0.67}, "agreement": {"on_the_sign": "they agree", "spread_eV": 0.27, "spread_as_percent_of_the_mean_size": 55}}, "explaining_quantities": {"about": "These are for the first supercell, and the charges that came out stable, except those whose energy is only an estimate. Each functional relaxes from the last one's structure, and stops once it's predicted to gain under 8 meV more (16 in r²SCAN, after its first step), so distances may be a few hundredths of an Å off its own minimum, or still the last one's. One k-point can split bonds that should be equal, by as much as 6% for a soft centre in a narrow gap, and so a splitting of that size doesn't show a real distortion. A guest's move off its site may be false too. Orbitals are Kohn–Sham ones at the supercell's one k-point, which misses the band edges, and count from that functional's own valence-band top with no correction for the cell's charge, so they aren't transition levels. The nearest atoms needn't all be bonded.", "host_band_edges_on_r²SCAN+rVV10's_structure_with_the_mean_potentials_aligned": {"r²SCAN+rVV10": {"valence_band_top_eV": 0.0, "conduction_band_bottom_eV": 1.6}, "HSE06": {"valence_band_top_eV": -0.38, "conduction_band_bottom_eV": 1.85}}, "host_static_permittivity_in_r²SCAN_principal_values": [8.5, 8.5, 9.1], "r²SCAN+rVV10": {"moments_and_shares": "within VASP's atomic spheres", "nearest_atoms_of_the_replaced_atom_Å": {"S": [2.53, 2.53, 2.53, 2.54]}, "by_charge": {"0": {"no_atom_moved_in_this_functional": true, "nearest_atoms_Å": {"S": [2.19, 2.19, 2.19, 2.2]}, "guest_off_its_site_Å": 0.03, "largest_move_of_a_host_atom_Å": 0.36, "the_cell's_moment_μB": 0, "highest_filled_orbital": {"eV": -0.2, "percent_on_the_guest": 0}, "lowest_empty_orbital": {"eV": 2.48, "percent_on_the_guest": 1}}}}, "HSE06": {"moments_and_shares": "Hirshfeld's and Voronoi's, in our DFT code", "nearest_atoms_of_the_replaced_atom_Å": {"S": [2.53, 2.53, 2.53, 2.54]}, "by_charge": {"0": {"no_atom_moved_in_this_functional": true, "nearest_atoms_Å": {"S": [2.19, 2.19, 2.19, 2.2]}, "guest_off_its_site_Å": 0.03, "largest_move_of_a_host_atom_Å": 0.36, "the_cell's_moment_μB": 0, "highest_filled_orbital": {"eV": -0.21, "percent_on_the_guest": 0}, "lowest_empty_orbital": {"eV": 3.12, "percent_on_the_guest": 1}}}}, "DD-RSH-CAM": {"moments_and_shares": "Hirshfeld's and Voronoi's, in our DFT code", "nearest_atoms_of_the_replaced_atom_Å": {"S": [2.53, 2.53, 2.53, 2.54]}, "by_charge": {"+2": {"nearest_atoms_Å": {"S": [2.07, 2.08, 2.16, 2.17]}, "guest_off_its_site_Å": 0.31, "largest_move_of_a_host_atom_Å": 1.05, "the_cell's_moment_μB": 0, "highest_filled_orbital": {"eV": -0.29, "percent_on_the_guest": 0}, "lowest_empty_orbital": {"eV": 3.45, "percent_on_the_guest": 1}}, "0": {"no_atom_moved_in_this_functional": true, "nearest_atoms_Å": {"S": [2.19, 2.19, 2.19, 2.2]}, "guest_off_its_site_Å": 0.03, "largest_move_of_a_host_atom_Å": 0.36, "the_cell's_moment_μB": 0, "highest_filled_orbital": {"eV": -0.21, "percent_on_the_guest": 0}, "lowest_empty_orbital": {"eV": 3.75, "percent_on_the_guest": 1}}}}}, "structure": {"host": {"relaxed_in": "r²SCAN+rVV10", "relaxed_by": "our DFT code", "cell": {"a": 4.144, "c": 6.736}, "sites": [["Cd", "2b", "1/3", "2/3", 0], ["S", "2b", "1/3", "2/3", 0.3768]], "starting_structure": "a measured one from the Crystallography Open Database"}, "defect_in_r²SCAN+rVV10": {"supercell_vectors_Å": [[8.287, 0.0, -6.736], [-4.144, 7.177, -6.736], [4.144, 7.177, 6.736]], "the_16_nearest_atoms_from_the_guest_by_charge_Å": {"0": [["S", -1.79, -1.03, -0.73], ["S", 0.01, 2.06, -0.73], ["S", 0.02, 0.0, 2.19], ["S", 1.79, -1.05, -0.73], ["Cd", -2.0, -1.16, 3.27], ["Cd", -2.0, -1.16, -3.29], ["Cd", 0.02, 2.34, 3.27], ["Cd", 2.05, -1.16, 3.27], ["Cd", 0.03, 2.33, -3.3], ["Cd", 2.03, 3.49, 0.01], ["Cd", 2.04, -1.17, -3.29], ["Cd", -2.02, 3.5, -0.06], ["Cd", -4.04, 0.0, 0.01], ["Cd", -2.02, -3.51, -0.06], ["Cd", 4.06, 0.0, -0.06], ["Cd", 2.02, -3.52, 0.0]]}}}, "notes": {"on all the methods": ["Charges from +2 to −2 were calculated, in a supercell of 48 atoms whose images lie 10.7 Å apart. There, at one mean-value k-point, away from Γ, VASP relaxed 36 defect structures with PBEsol, and then, with r²SCAN+rVV10, the best at each charge that the defect held. A relaxation stops, often at its first step in the second functional, once it is predicted to gain under 4 meV more in the first or 8 meV in the second (16 after its first step), and that gain is counted. One that runs out of steps may have up to 50 meV left. The size correction (after Kumagai and Oba) uses a static permittivity of 8.5 to 9.1 by axis. Of the structures in PBEsol, 16 began from random distortions, at charges of +2 and 0, and twelve of these came to no usable end. Where PBEsol left other forms near the best there, the lowest few were relaxed in r²SCAN+rVV10 too. Last, one in PBEsol began from the best structure of a nearby charge. That stage found no clearly lower state that is counted.", "An electron that might trap itself beside it wasn't sought.", "Only the nearest neighbours are listed, so longer bonds may be left out.", "Every value leaves out spin–orbit coupling, which in r²SCAN+rVV10 hardly changes the host's gap.", "The host was relaxed with its symmetry kept. On a coarser k-mesh that both codes took, VASP's gap with the supercell's PAW files differs from our DFT code's in HSE06 by −0.007 eV (−0.3%), and in DD-RSH-CAM by +0.011 eV (+0.4%).", "DD-RSH-CAM's share of exact exchange comes from the electronic permittivity in r²SCAN, and wasn't made self-consistent. Fitted to the screening in the random-phase approximation on r²SCAN's bands, its inverse range is 1.25 Å⁻¹.", "The search can still miss a lower structure. In 91 settled defects of a random sample, twelve further random starting structures at each charge that they held lowered the least energy at some Fermi level by over 0.1 eV in 11, in r²SCAN's first supercell. The median of those falls was 0.4 eV (17% of the gap), and the largest 1.9 eV. Counting unstable charges too, 27 of 424 states fell by over 0.1 eV. This record's values include no such further random structures.", "To scale any error here, 0.1 eV is 4.5% of this crystal's gap in HSE06. The tests and other runs of ours that the methods' notes cite mostly used earlier builds of the programs."], "on r²SCAN+rVV10": ["Aligned by the mean electrostatic potential, HSE06's valence-band top lies 0.38 eV below r²SCAN+rVV10's, and its conduction-band bottom 0.26 eV above r²SCAN+rVV10's, whose gap is 1.60 eV with the supercell's settings. Unless it is said below, a deep level stays put while those edges move, so its depth changes by that edge's shift.", "With r²SCAN+rVV10, VASP also relaxed the states that are stable or nearly so in a larger supercell, of 96 atoms whose images lie 13.5 Å apart, and corrected them likewise. That changed their energies by +0.07 eV at +2 and −0.07 eV at 0. The results include those changes, while the structures are the first cell's. Any other charge takes the change of the nearest one that was repeated. Counting from the valence-band top, the first cell alone gave no level in the gap.", "The defect is neutral at every Fermi level, with no level in the gap. No positive state was found to be stable in the gap (though the crossing (+2/0) lies only 0.20 eV inside the valence band).", "At a charge of 0, it has 4 S at 2.19 Å, where Cd had 4 S at 2.53 Å.", "At a charge of +2 it or the atoms near it can rearrange, but the best such structure that was found misses being stable by 0.40 eV where it comes nearest: it has 4 S at 2.08 to 2.17 Å, where Cd had 4 S at 2.53 Å, and lies 0.3 Å off the site, and 2 S atoms have moved 1.0 Å towards the defect's site, and two S have formed a bond of 2.11 Å.", "The chemical potentials rest on energies at 0 K in r²SCAN+rVV10, by our DFT code, of the elements, the host and any competing phases, each relaxed within its symmetry and searched for lower magnetic states in small cells. Those phases were picked from lists of known and predicted crystals by earlier calculations and learned potentials' estimates, so one may have been missed. Unmeasured cells that seem to be only the host with a little of the guest weren't counted.", "The formation energy depends only on the difference between the two chemical potentials, and other pairs may give the same."], "on HSE06": ["Our DFT code then relaxed the perfect cell and two of the defect's structures in HSE06, on the same lattice but without dispersion forces. The perfect cell's atoms hardly moved. The valence-band top and the gap of 2.23 eV are HSE06's by our DFT code for the crystal's own cell, whose atoms were relaxed likewise, but on a k-mesh and with its symmetry kept. That hardly changed the gap.", "At each structure's end our DFT code searched for a lower electronic state, with the net spin free. The atoms were held in that search, so it can miss a state that is lower only once they have moved. For the states that count it found none more than 0.03 eV lower.", "With r²SCAN+rVV10, VASP also relaxed the states that are stable or nearly so in a larger supercell, of 96 atoms whose images lie 13.5 Å apart, and corrected them likewise. That changed their energies by +0.07 eV at +2 and −0.07 eV at 0. HSE06 wasn't run in that cell, and its energies at those charges are given the same changes. Any other charge takes the change of the nearest one that was repeated.", "The defect is neutral at every Fermi level, with no level found in the gap. No positive state was found to be stable in the gap (though the crossing (+2/0) lies only 0.02 eV inside the valence band). No negative state was found to be stable in the gap.", "Counting from the valence-band top, the study from r²SCAN+rVV10's energies, in the same gap, has no level in the gap.", "At a charge of 0, it has 4 S at 2.19 Å, where Cd had 4 S at 2.53 Å.", "At a charge of +2 it can rearrange, but the best such structure that was found misses being stable by 0.05 eV where it comes nearest: it has 4 S at 2.07 to 2.17 Å, where Cd had 4 S at 2.53 Å, and lies 0.3 Å off the site, and 2 S atoms have moved 1.0 Å towards the defect's site, and two S have formed a bond of 2.10 Å.", "The defect's own relaxation in HSE06 gained 0.01 eV at +2 and 0.00 eV at 0."], "on DD-RSH-CAM": ["Our DFT code then relaxed the perfect cell and two of the defect's structures in DD-RSH-CAM, on the same lattice but without dispersion forces. The perfect cell's atoms hardly moved. The valence-band top and the gap of 2.81 eV are DD-RSH-CAM's by our DFT code for the crystal's own cell, whose atoms were relaxed likewise, but on a k-mesh and with its symmetry kept. That hardly changed the gap. DD-RSH-CAM's share of exact exchange falls from 100% at short range to 18% at long range, which is the inverse of the crystal's electronic permittivity, and is half way between at 0.4 Å.", "At each structure's end our DFT code searched for a lower electronic state, with the net spin free. The atoms were held in that search, so it can miss a state that is lower only once they have moved. For the states that count it found none more than 0.03 eV lower.", "With r²SCAN+rVV10, VASP also relaxed the states that are stable or nearly so in a larger supercell, of 96 atoms whose images lie 13.5 Å apart, and corrected them likewise. That changed their energies by +0.07 eV at +2 and −0.07 eV at 0. DD-RSH-CAM wasn't run in that cell, and its energies at those charges are given the same changes. Any other charge takes the change of the nearest one that was repeated.", "As the Fermi level rises through the gap, the defect's charge goes from +2 to 0. (+2/0) lies 0.31 eV above the valence-band top and 2.50 eV below the conduction-band bottom. It takes more than one electron at once, and there the charge +1 lies at most 0.31 eV higher (which is what a free hole adds to the charge of 0), so the size of any negative U isn't known. No negative state was found to be stable in the gap.", "Counting from the valence-band top, the study from r²SCAN+rVV10's energies, in HSE06's gap of 2.2 eV, has no level in the gap.", "At a charge of 0, it has 4 S at 2.19 Å, where Cd had 4 S at 2.53 Å. At a charge of +2, it has 4 S at 2.07 to 2.17 Å, where Cd had 4 S at 2.53 Å, and lies 0.3 Å off the site, and 2 S atoms have moved 1.0 Å towards the defect's site, and two S have formed a bond of 2.09 Å.", "The defect's own relaxation in DD-RSH-CAM gained 0.01 eV at +2 and 0.00 eV at 0.", "This Be has no valence electron left to give once the defect's charge is 0, so at +2 the further holes are on the host's atoms."]}, "run_times": ["HSE06 single point, with a search for lower states, in our DFT code (48 atoms): 164 s on 8 vCPUs (AMD EPYC).", "HSE06 relaxation, with a search for lower states, in our DFT code, 3 runs (48 atoms): 53 to 351 s each on 8 vCPUs (AMD EPYC, Intel Xeon).", "HSE06 band edges of the host in our DFT code (4 atoms): 5 s on 16 vCPUs (AMD EPYC).", "HSE06 relaxation of the host's own cell in our DFT code (4 atoms): 7 s on 8 vCPUs (AMD EPYC).", "DD-RSH-CAM single point, with a search for lower states, in our DFT code (48 atoms): 169 s on 8 vCPUs (AMD EPYC).", "DD-RSH-CAM relaxation, with a search for lower states, in our DFT code, 3 runs (48 atoms): 79 to 545 s each on 8 vCPUs (AMD EPYC, Intel Xeon).", "DD-RSH-CAM band edges of the host in our DFT code (4 atoms): 6 s on 16 vCPUs (AMD EPYC).", "DD-RSH-CAM relaxation of the host's own cell in our DFT code (4 atoms): 24 s on 8 vCPUs (Intel Xeon).", "HSE06 single point of a reference in our DFT code, 2 runs (2 atoms): 12 to 17 s each on 8 vCPUs (AMD EPYC).", "r²SCAN+rVV10 single point, with a search for lower states, in our DFT code, 2 runs (48 atoms): 30 to 33 s each on 8 vCPUs (AMD EPYC).", "r²SCAN+rVV10 single point of a reference in our DFT code, 2 runs (2 atoms): 4 to 5 s each on 8 vCPUs (AMD EPYC, Intel Xeon)."]}